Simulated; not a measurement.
{"formula": "MgAg4", "space_group": "Immm", "property": "plasma frequency and Fermi velocity", "method": {"name": "r²SCAN", "program": "The DFT code and BoltzTraP2 26.3.1", "known_error": "In our tests on 28 metals, its plasma frequencies missed the measured ones by 13% in the median and were mostly too high, most of all in the magnets Fe and FeSn, at 1.7 and 2.6 times the measured."}, "notes": ["BoltzTraP2 interpolated the bands from 420 irreducible k-points. The sums over the Fermi surface are at 300 K, without spin–orbit coupling. The plasma frequency is Drude's, unscreened. All electrons are taken to have one mean free path λ, which isn't calculated. Correlations that make electrons heavier are left out.", "The remaining notes are on the crystal's structure and ground state.", "Another structure of this formula, one from Alexandria in space group I4/m, lies 22 meV per atom below the crystal."], "values": {"plasma_frequency_eV": 8.08, "rms_fermi_velocity_1e5_m_per_s": 12.9, "resistivity_times_mean_free_path_1e-16_ohm_m2": 10.0, "lowest_plasma_frequency_eV": 7.97, "highest_plasma_frequency_eV": 8.18, "resistivity_times_mean_free_path_along_best_axis_1e-16_ohm_m2": 9.73, "resistivity_times_mean_free_path_along_worst_axis_1e-16_ohm_m2": 10.2}, "structure": {"cell": {"a": 3.012, "b": 3.951, "c": 14.714}, "sites": [["Mg", "2a", 0, 0, 0], ["Ag", "4i", 0, 0, 0.2002], ["Ag", "4i", 0, 0, 0.4002]], "relaxed_in": "r²SCAN", "starting_structure": "a calculated one from the Alexandria database"}, "ground_state": {"method": "r²SCAN", "program": "dft", "energy_above_hull_meV_per_atom": 23, "magnetic_order": "none"}, "notes_on_the_results": {"notes": ["The plasma frequency is 8.18 eV along c, 8.09 along b and 7.97 along a, with a root mean square of 8.08. On their own k-mesh, these sums have 0.26 states per eV and atom at the Fermi level.", "The resistivity times λ is 9.73 × 10⁻¹⁶ Ω m² along c, 10.1 along b and 10.2 along a, with a harmonic mean of 10.0."]}, "run_times": {"this_property": ["r²SCAN single point with band energies, 3 runs (5 atoms, 512 k-points): from 17 s (bands at 176 k-points) to 51 s (bands at 420 k-points) on 4 vCPUs (Intel Xeon), summing to 93 s.", "BoltzTraP2, band interpolation and Boltzmann transport, 2 runs (5 atoms, 4 bands): 8 s (420 irreducible k-points) and 9 s (176 irreducible k-points) on 4 vCPUs (AMD EPYC).", "Together these used 7.3 vCPU-minutes."]}}